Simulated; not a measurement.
{"reaction": "PBr3 + H2O → PBr2(OH) + HBr", "what": "Exchange of Br in phosphorus tribromide with H2O, in the gas", "ligands": {"OH": "hydroxo"}, "about": "Each species is calculated as one uncharged molecule in vacuum, in its lowest form found, whatever its form in a real solid, liquid or vapour. Molecules are chosen to fill series, and some have never been made.", "series": ["Exchange of Br in MBr3 with H2O, in the gas", "Exchange of X in PX3 with H2O, in the gas"], "method": {"program": "The DFT code, in Gaussian basis sets, with all electrons and scalar relativity (X2C).", "structures": "Shapes, conformers and spins were searched with the learned potential OrbMol-v2. The lowest few of each spin were then relaxed in PBE0-D3(BJ), which also gave the harmonic vibrations. That used x2c-TZVPPall on C and H, and the energies' basis on other atoms.", "energies": "Single points on those structures, each with a search for lower electronic states, in x2c-TZVPPall (quadruple zeta from K on) with added diffuse functions, and with no counterpoise correction. Open shells are unrestricted, and so is a singlet where that lowers it. Each species has the spin that is lowest in ωB97M-V, which is the main method. ωB97M(2) is a double hybrid.", "CCSD(T)": "On restricted Hartree–Fock orbitals, in x2c-TZVPPall, plus MP2's change on going to x2c-QZVPPall with added diffuse functions. Hf to Hg instead have cc-pwCVTZ-PP and cc-pwCVQZ-PP, with core potentials. The valence is correlated, with any shells just under it, and the rest is frozen. It isn't extrapolated to a complete basis.", "thermal_terms": "An ideal gas at 1 bar, of rigid rotors with PBE0-D3(BJ)'s unscaled harmonic vibrations. The entropy of modes under about 100 cm⁻¹ is damped by Grimme's formula. Only one conformer counts, so entropies and free energies of floppy molecules are rough. All the methods share these terms, and the spin–orbit shift.", "charges_and_bond_orders": "Intrinsic charges and spin populations come from the DFT code's own form of intrinsic atomic orbitals, and bond orders are Wiberg–Mayer indices in similar orbitals.", "spin_orbit_coupling": "Only degenerate radicals' first-order lowering is counted, from their PBE0 orbitals, or for a free atom from the DFT code's built-in PBE atom."}, "check_against_measurements": "This reaction counts as unchecked, as the check had too few cases like it. On 30 measured exchange enthalpies (nearly all the mean, per ligand, of replacing all of a centre's halides, methyls or hydrides with HF or water), ωB97M-V is off by a mean of 5 kJ/mol (11%), and passes the marks that were set beforehand.", "check_of_the_search": "Of 139 random reactions that were searched again, with 2.5 times the effort and other random starts, 0 of 263 species and 2 of 32 saddles came out over 4 kJ/mol lower. The largest fall in a barrier was 41 kJ/mol (13%). The reaction enthalpies moved by a mean of 0.1 kJ/mol (0.04%). That leaves out 1 whose repeat hadn't ended.", "products_less_reactants": {"enthalpy_at_298_K_kJ_per_mol": {"ωB97M-V": -19.7, "PBE0-D3(BJ)": -8.1, "r²SCAN-D4": -13.2, "ωB97M(2)": -16.2, "CCSD(T)": -15.0}, "agreement": "The 5 values agree on its sign. They span 12 kJ/mol, or 59% of ωB97M-V's.", "its_parts_kJ_per_mol": {"ωB97M-V electronic energy": -12.2, "spin–orbit shift": 0.0, "PBE0-D3(BJ) zero-point energy": -5.8, "heating to 298 K": -1.8}, "PBE0-D3(BJ)_entropy_at_298_K_J_per_mol_K": 2, "ωB97M-V_Gibbs_energy_at_1_bar_kJ_per_mol": {"298 K": -20, "500 K": -21, "700 K": -23}, "D3(BJ)_dispersion's_part_of_PBE0's_value_kJ_per_mol": 2.9}, "barrier": {"path": "One step, in the reactant's spin, in which one molecule of the co-reactant binds to the centre, and passes a hydrogen to the leaving ligand's donor atom. No other mechanism was searched, and one may be faster. Any complex of the two reactants isn't calculated here. Where a Lewis acid meets a base such as NH3 or H2O, the barrier from their complex can be higher by 100 kJ/mol or more.", "search": "It's the lowest found in 16 tries with the learned potential OrbMol-v2, refined in PBE0-D3(BJ). It was followed downhill to both sides in PBE0-D3(BJ) too.", "check_against_measurements": "This kind of step is unchecked, as the check had no such case. A check on 9 measured activation energies (of β-hydride elimination from alkyls of B, Al and Ga, and of the decay of SiH4, Si2H6 and GeH4) missed its marks, as only 5 gave a saddle in PBE0. With ωB97M-V added for such saddles, 9 of the same cases give one, and ωB97M-V is off by a mean of 10 kJ/mol (6.3%), and most on Si2H6, whose saddle lies under its products. Its changes between like molecules are 83% off, and too few are clear for a verdict.", "from_the_separate_reactants_to_the_saddle_without_tunnelling": {"enthalpy_at_298_K_kJ_per_mol": {"ωB97M-V": 174.9, "PBE0-D3(BJ)": 167.8, "r²SCAN-D4": 153.9, "ωB97M(2)": 179.6, "CCSD(T)": 183.0}, "agreement": "The 5 values agree on its sign. They span 29 kJ/mol, or 17% of ωB97M-V's.", "its_parts_kJ_per_mol": {"ωB97M-V electronic energy": 178.3, "spin–orbit shift": 0.0, "PBE0-D3(BJ) zero-point energy": 1.8, "heating to 298 K": -5.1}, "PBE0-D3(BJ)_entropy_at_298_K_J_per_mol_K": -141, "ωB97M-V_Gibbs_energy_at_1_bar_kJ_per_mol": {"298 K": 217, "500 K": 247, "700 K": 276}, "D3(BJ)_dispersion's_part_of_PBE0's_value_kJ_per_mol": -7.5}, "saddle_in_PBE0-D3(BJ)": {"imaginary_wavenumber_cm⁻¹": 339, "breaking": [{"bond": "O–H", "length_Å": 1.06, "order": 0.55}, {"bond": "P–Br", "length_Å": 3.192, "order": 0.2}], "forming": [{"bond": "Br–H", "length_Å": 1.859, "order": 0.33}, {"bond": "P–O", "length_Å": 2.0, "order": 0.47}], "moving_hydrogen's_intrinsic_charge_e": 0.33, "centre's_intrinsic_charge_e": 0.66, "atoms_Å": "P 0.000 0.000 0.000; Br 2.778 -1.094 -1.129; Br 1.353 1.699 0.455; Br 0.262 -1.250 1.755; O -0.008 -1.605 -1.193; H 1.039 -1.723 -1.315; H -0.354 -1.331 -2.053"}}, "rates": {"method": "Transition-state theory for this one path, with no tunnelling or recrossing, for a free precursor molecule in 100 Pa of the co-reactant. It's capped where the step or its reverse would outrun the collisions of hard spheres 5 Å across. Where the two bind by over about 90 kJ/mol, most of the precursor can be held as their complex, and reacts more slowly than this. It's the forward rate alone, in the high-pressure limit, so a small molecule at a reactor's pressure can be far slower, and a surface far faster. The rates aren't checked against measurements, and an error of 10 kJ/mol changes one 8-fold at 300 °C. The methods share their entropies, whose error can be tenfold too, and isn't in the spread.", "200 °C": {"log10_of_the_rate_per_s": {"ωB97M-V": -16.8, "PBE0-D3(BJ)": -16.0, "r²SCAN-D4": -14.5, "ωB97M(2)": -17.3, "CCSD(T)": -17.7}, "spread_across_methods_in_powers_of_ten": 3.2, "in_ωB97M-V": {"set_by": "the saddle", "ΔH_kJ_per_mol": 174, "log10_of_the_prefactor_of_exp(−ΔH/RT)_per_s": 2.5}}, "300 °C": {"log10_of_the_rate_per_s": {"ωB97M-V": -13.4, "PBE0-D3(BJ)": -12.7, "r²SCAN-D4": -11.5, "ωB97M(2)": -13.8, "CCSD(T)": -14.1}, "spread_across_methods_in_powers_of_ten": 2.7, "in_ωB97M-V": {"set_by": "the saddle", "ΔH_kJ_per_mol": 175, "log10_of_the_prefactor_of_exp(−ΔH/RT)_per_s": 2.5}}, "400 °C": {"log10_of_the_rate_per_s": {"ωB97M-V": -11.0, "PBE0-D3(BJ)": -10.4, "r²SCAN-D4": -9.4, "ωB97M(2)": -11.4, "CCSD(T)": -11.6}, "spread_across_methods_in_powers_of_ten": 2.3, "in_ωB97M-V": {"set_by": "the saddle", "ΔH_kJ_per_mol": 175, "log10_of_the_prefactor_of_exp(−ΔH/RT)_per_s": 2.6}}}, "species": [{"species": "PBr3", "name": "phosphorus tribromide", "formula": "Br3P", "spin": "singlet", "starts_relaxed": {"by the learned potential": 16, "by DFT, until clearly higher": 3}, "in_PBE0-D3(BJ)": {"bonds_to_the_centre": [{"ligand": "Br", "count": 3, "distances_Å": {"P–Br": 2.221}, "bond_order": 0.97, "relaxed_force_constant_N_per_m": 198, "ligand's_intrinsic_charge_e": -0.17}], "angles_degrees": {"Br–P–Br": [101]}, "centre's_charge_e": {"intrinsic": 0.5, "Bader": 1.01}, "dipole_moment_D": 0.32, "highest_filled_level_eV": -7.86, "orbital_gap_eV": 5.73, "zero_point_energy_kJ_per_mol": 9.5, "entropy_at_298_K_J_per_mol_K": 346, "strongest_harmonic_infrared_bands_[cm⁻¹,km/mol]": [[403, 209]], "atoms_Å": "P 0.000 0.000 0.000; Br 1.780 -1.105 -0.734; Br 0.849 2.025 0.329; Br -0.152 -0.753 2.084"}}, {"species": "H2O", "name": "water", "formula": "H2O", "smiles": "O", "spin": "singlet"}, {"species": "PBr2(OH)", "name": "dibromo(hydroxy)phosphine", "formula": "HBr2OP", "spin": "singlet", "starts_relaxed": {"by the learned potential": 24, "by DFT, until clearly higher": 3}, "in_PBE0-D3(BJ)": {"bonds_to_the_centre": [{"ligand": "Br", "count": 2, "distances_Å": {"P–Br": 2.243}, "bond_order": 0.92, "relaxed_force_constant_N_per_m": 186, "ligand's_intrinsic_charge_e": -0.23}, {"ligand": "OH", "count": 1, "distances_Å": {"P–O": 1.606}, "bond_order": 0.91, "relaxed_force_constant_N_per_m": 472, "ligand's_intrinsic_charge_e": -0.36}], "angles_degrees": {"Br–P–Br": [99], "Br–P–O": [102]}, "centre's_charge_e": {"intrinsic": 0.82, "Bader": 1.53}, "dipole_moment_D": 1.16, "highest_filled_level_eV": -7.94, "orbital_gap_eV": 6.27, "zero_point_energy_kJ_per_mol": 44.5, "entropy_at_298_K_J_per_mol_K": 339, "strongest_harmonic_infrared_bands_[cm⁻¹,km/mol]": [[407, 27], [424, 256], [861, 242], [1003, 44], [3814, 79]], "atoms_Å": "P 0.000 0.000 0.000; Br -0.982 -1.982 0.368; Br -1.584 0.965 -1.261; O -0.215 0.736 1.411; H -1.113 0.745 1.761"}}, {"species": "HBr", "name": "hydrogen bromide", "formula": "HBr", "smiles": "Br", "spin": "singlet"}], "run_times": ["search over shapes, conformers and spins, with the learned potential OrbMol-v2, 4 runs (2 to 5 atoms): 10 to 17 s each on 4 vCPUs (AMD EPYC).", "PBE0-D3(BJ) relaxations and vibrations, in the DFT code, 4 runs (2 to 5 atoms): 6 to 399 s each on 4 vCPUs (AMD EPYC).", "single points in four functionals, with PBE0's charges and bond orders, in the DFT code, 5 runs (2 to 7 atoms): 10 to 201 s each on 4 vCPUs (AMD EPYC).", "CCSD(T) in a triple-zeta basis, and MP2 in a quadruple-zeta one, in the DFT code, 2 runs (4 to 5 atoms): 34 s each on 8 vCPUs (AMD EPYC).", "CCSD(T) in a triple-zeta basis, and MP2 in a quadruple-zeta one, in the DFT code, 2 runs (2 to 3 atoms): 3 s each on 4 vCPUs (AMD EPYC).", "search for the saddle point, with the learned potential OrbMol-v2 (7 atoms): 80 s on 4 vCPUs (AMD EPYC).", "PBE0-D3(BJ) saddle search and vibrations, in the DFT code (7 atoms): 650 s on 4 vCPUs (AMD EPYC).", "CCSD(T) in a triple-zeta basis, and MP2 in a quadruple-zeta one, in the DFT code (7 atoms): 60 s on 16 vCPUs (AMD EPYC)."]}